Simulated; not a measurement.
{"formula": "RbAuSe", "space_group": "Cmcm", "property": "infrared spectrum", "method": {"name": "r²SCAN+rVV10, from the harmonic vibrations at Γ and the Born charges, with the response to a field in r²SCAN", "program": "dft", "known_error": "In our tests of r²SCAN on 200 measured infrared and Raman lines of 41 crystals, half of the frequencies were within 1.6% and nine in ten within 7%, soft ones worst, but no intensity was compared with a measurement."}, "notes": ["By symmetry, the optical modes are 2Ag + 2B1g + 2B3g, seen in Raman spectra alone; 3B1u + 3B2u + 2B3u, seen in infrared spectra alone; and Au, seen in neither.", "Only a few kinds of bond are examined in naming a mode's motion, so it may also stretch others.", "The lines are at their harmonic, transverse frequencies. Stability away from Γ wasn't calculated. Intensities are areas, averaged over directions and for a mole of the formula as it's written. A relative one has the largest as 100, and is null where symmetry forbids the line. Brackets give the direction of the field that is absorbed. Only the main shares of the kinetic energy are given.", "The values leave out spin–orbit coupling.", "The remaining notes are on the crystal's structure and ground state.", "The gap in r²SCAN+rVV10 is typically 20 to 30% too narrow, by our tests.", "With spin–orbit coupling a gap in r²SCAN+rVV10 is usually too narrow, so it needn't be nearer the real one than the gap without."], "caution": "Some of these results are doubtful; see the notes after them.", "structure": {"cell": {"a": 6.719, "b": 8.348, "c": 6.688}, "sites": [["Rb", "4c", 0, 0.3686, 0.25], ["Au", "4a", 0, 0, 0], ["Se", "4c", 0, 0.788, 0.25]], "relaxed_in": "r²SCAN+rVV10", "starting_structure": "a measured one from the Crystallography Open Database"}, "values": {"infrared_active_lines": 8, "strongest_line_cm-1": 222, "its_intensity_km_per_mol": 47.7, "total_intensity_km_per_mol": 151, "highest_polar_longitudinal_frequency_cm-1": 243, "lines": [{"frequency_cm-1": 19, "symmetry": "B1g", "relative_intensity": null, "raman_active": true, "kinetic_energy": "Se 52%, Rb 48%"}, {"frequency_cm-1": 46, "symmetry": "Au", "relative_intensity": null, "raman_active": false, "kinetic_energy": "Au 100%"}, {"frequency_cm-1": 54, "symmetry": "B1u (∥ c)", "relative_intensity": 32, "raman_active": false, "kinetic_energy": "Rb 55%, Au 29%, Se 16%"}, {"frequency_cm-1": 65, "symmetry": "B3u (∥ a)", "relative_intensity": 18, "raman_active": false, "kinetic_energy": "Rb 45%, Au 43%"}, {"frequency_cm-1": 66, "symmetry": "B2u (∥ b)", "relative_intensity": 7, "raman_active": false, "kinetic_energy": "Au 81%, Se 17%"}, {"frequency_cm-1": 67, "symmetry": "B1u (∥ c)", "relative_intensity": 8, "raman_active": false, "kinetic_energy": "Au 75%, Rb 21%"}, {"frequency_cm-1": 73, "symmetry": "B3g", "relative_intensity": null, "raman_active": true, "kinetic_energy": "Rb 99%"}, {"frequency_cm-1": 78, "symmetry": "Ag", "relative_intensity": null, "raman_active": true, "kinetic_energy": "Rb 100%"}, {"frequency_cm-1": 83, "symmetry": "B2u (∥ b)", "relative_intensity": 47, "raman_active": false, "kinetic_energy": "Rb 74%, Au 22%"}, {"frequency_cm-1": 112, "symmetry": "B1g", "relative_intensity": null, "raman_active": true, "kinetic_energy": "Rb 52%, Se 48%"}, {"frequency_cm-1": 123, "symmetry": "B3u (∥ a)", "relative_intensity": 39, "raman_active": false, "kinetic_energy": "Se 66%, Rb 31%"}, {"frequency_cm-1": 192, "symmetry": "B3g", "relative_intensity": null, "raman_active": true, "kinetic_energy": "Se 99%", "motion": "stretches Au–Se"}, {"frequency_cm-1": 203, "symmetry": "Ag", "relative_intensity": null, "raman_active": true, "kinetic_energy": "Se 100%", "motion": "stretches Au–Se"}, {"frequency_cm-1": 222, "symmetry": "B1u (∥ c)", "relative_intensity": 100, "raman_active": false, "kinetic_energy": "Se 58%, Au 42%", "motion": "stretches Au–Se"}, {"frequency_cm-1": 235, "symmetry": "B2u (∥ b)", "relative_intensity": 66, "raman_active": false, "kinetic_energy": "Se 58%, Au 42%", "motion": "stretches Au–Se"}]}, "ground_state": {"method": "r²SCAN+rVV10", "program": "dft", "energy_above_hull_meV_per_atom": 0, "magnetic_order": "none"}, "notes_on_the_results": {"notes": ["The Born charges, as means over directions and each element's atoms, are 1.26 for Rb, 0.15 for Au and −1.41 for Se. A line's dipole needn't follow from the mean Born charges, since their principal values run from −0.57 to 1.45 for Au and from −1.84 to −0.72 for Se.", "The lowest vibration at Γ, at 19 cm⁻¹, is too near zero to tell whether the crystal would distort."]}, "run_times": {"this_property": ["r²SCAN+rVV10 finite-difference Γ-point phonons with their ground state (6 atoms, 72 k-points): 28 s on 16 vCPUs (Intel Xeon).", "r²SCAN DFPT permittivity and Born charges with their ground state (6 atoms, 72 k-points, further k-points of its own for the field's response): 23 s on 4 vCPUs (Intel Xeon 6975P-C).", "Together these used 9.0 vCPU-minutes."]}}